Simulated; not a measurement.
{"formula": "Ba2SeF2", "space_group": "I4/mmm", "property": "lattice thermal conductivity", "of": {"temperature_K": 300}, "method": {"name": "the phonons' Boltzmann equation with three-phonon, four-phonon and isotope scattering, and wave-like tunnelling between branches, on forces from r²SCAN+rVV10", "program": "The DFT code, phono3py 4.13 and FourPhonon 1.3, with our own scripts for the force constants", "known_error": "In our test of r²SCAN near 300 K on 44 crystals that are bonded in three dimensions, it lay typically 13% above single crystals' measured values and 50% above polycrystals', and one in ten was off by a factor of 2."}, "notes": ["The crystal is taken as perfectly ordered, and any mixing of its elements on one kind of site, as in a solid solution, would usually lower the conductivity, and greatly if their masses differ widely.", "The conductivity is a mean over directions, for the perfect lattice as it is at 0 K, whether or not that survives to this temperature.", "The force constants were fitted to the forces in 102 randomly displaced supercells, with Born charges found by perturbation theory with r²SCAN.", "The strongest bonds set the cubic forces' share, which says little of a loosely held atom.", "The carriers' medians are weighted by the heat that each mode carries, and that of the free path needn't be the product of the other two. These medians follow whichever modes still carry the heat, so more scattering can raise them.", "Branches are counted from the lowest at each wavevector.", "The phonons' mesh has 2,890 wavevectors, and a listed mode's share of the heat is that of all its equivalent wavevectors together. The modes nearest Γ also stand for the longer waves that the mesh misses, so their shares, and those of the lowest frequencies, depend on the mesh.", "Tunnelling between branches is in the conductivity, and is left out of the shares of the heat and of the medians.", "Wavevectors q are in the reciprocal axes of the conventional cell.", "The remaining notes are on the crystal's structure and ground state.", "The gap in r²SCAN+rVV10 is typically 20 to 30% too narrow, by our tests."], "structure": {"cell": {"a": 4.185, "c": 13.693}, "sites": [["Ba", "4e", 0, 0, 0.3646], ["Se", "2a", 0, 0, 0], ["F", "4d", 0, 0.5, 0.25]], "relaxed_in": "r²SCAN+rVV10", "starting_structure": "a calculated one from the Alexandria database"}, "values": {"conductivity_W_per_m_K": 4.1, "conductivity_by_axis_W_per_m_K": {"a": 4.9, "b": 4.9, "c": 2.6}, "isotopically_pure_conductivity_W_per_m_K": 4.2, "conductivity_in_100_nm_grains_W_per_m_K": 3.0, "conductivity_by_axis_within_one_100_nm_grain_W_per_m_K": {"a": 3.7, "b": 3.7, "c": 1.6}, "frequency_below_which_heat_is_carried_in_100_nm_grains_cm-1": {"50%": 71, "90%": 239}, "percent_of_heat_by_the_lowest_three_branches_in_100_nm_grains": 58, "lattice_thermal_diffusivity_mm2_per_s": 2.5, "isochoric_heat_capacity_MJ_per_m3_K": 1.63, "heat_carriers": {"median_free_path_nm": 15, "median_speed_km_per_s": 1.9, "median_lifetime_ps": 8.3, "percent_of_heat_capacity_that_carries_half_the_heat": 3.3}, "frequency_below_which_heat_is_carried_cm-1": {"50%": 57, "90%": 224}, "percent_of_heat_by_frequency_cm-1": {"0 to 25": 23, "25 to 50": 21, "50 to 75": 22, "75 to 100": 14, "100 to 125": 6, "125 to 150": 1, "150 to 175": 0, "175 to 200": 0, "200 to 225": 2, "225 to 250": 5, "over 250": 5}, "percent_of_heat_by_branch": {"1": 11, "2": 35, "3": 23, "4": 5, "5": 5, "6": 3, "7 to 15": 18}, "modes_that_carry_the_most_heat": [{"branch": 2, "at": "q = (1/17, 0, 1/5)", "equivalent_wavevectors": 8, "frequency_cm-1": 16, "speed_km_per_s": 2.3, "lifetime_ps": 280, "percent_of_heat": 6.0}, {"branch": 2, "at": "q = (1/17, 1/17, 0)", "equivalent_wavevectors": 4, "frequency_cm-1": 17, "speed_km_per_s": 2.5, "lifetime_ps": 360, "percent_of_heat": 4.6}, {"branch": 3, "at": "q = (1/17, 0, 0)", "equivalent_wavevectors": 4, "frequency_cm-1": 20, "speed_km_per_s": 4.1, "lifetime_ps": 91, "percent_of_heat": 3.5}, {"branch": 3, "at": "q = (0, 0, 1/5)", "equivalent_wavevectors": 2, "frequency_cm-1": 20, "speed_km_per_s": 4.0, "lifetime_ps": 140, "percent_of_heat": 2.6}, {"branch": 2, "at": "q = (2/17, 0, 2/5)", "equivalent_wavevectors": 8, "frequency_cm-1": 31, "speed_km_per_s": 2.1, "lifetime_ps": 87, "percent_of_heat": 1.1}, {"branch": 1, "at": "q = (1/17, 1/17, 1/5)", "equivalent_wavevectors": 8, "frequency_cm-1": 17, "speed_km_per_s": 2.2, "lifetime_ps": 55, "percent_of_heat": 0.9}, {"branch": 2, "at": "q = (2/17, 2/17, 0)", "equivalent_wavevectors": 4, "frequency_cm-1": 33, "speed_km_per_s": 2.3, "lifetime_ps": 110, "percent_of_heat": 0.9}, {"branch": 2, "at": "q = (1/17, 1/17, 1/5)", "equivalent_wavevectors": 8, "frequency_cm-1": 19, "speed_km_per_s": 2.4, "lifetime_ps": 41, "percent_of_heat": 0.8}], "heat_capacity_weighted_anharmonic_linewidth_percent_of_frequency": 1.9, "cubic_forces_at_classical_thermal_displacements_percent_of_harmonic": 20, "four_phonon_percent_of_heat_carrying_phonons_scattering": 14, "tunnelling_percent_of_conductivity": 3}, "ground_state": {"method": "r²SCAN+rVV10", "program": "dft", "energy_above_hull_meV_per_atom": 15, "magnetic_order": "none"}, "notes_on_the_results": {"notes": ["The conductivity would be 20% higher without four-phonon scattering, and 5% lower in the relaxation-time approximation.", "Our own correction for the longest sound waves, which phono3py's mesh samples poorly, gives 8% of the conductivity.", "The grains' walls are taken to scatter every phonon. The conductivity in grains includes 0.13 W/(m K) of tunnelling, which was calculated again with the walls' scattering added to the modes' widths. The values by axis within one grain include tunnelling.", "Tunnelling isn't calculated again for the mean values without four-phonon scattering and with one isotope of each element, but is held at 0.13 W/(m K).", "By the fitted force constants, the lowest optical mode at Γ is 77 cm⁻¹, moving the atoms mostly perpendicular to c, with 98% of its kinetic energy on Ba; and the lowest mode of the waves that double the cell, at the zone-boundary point q = (0, 0, 1), is 32 cm⁻¹, moving the atoms mostly perpendicular to c, with 89% of its kinetic energy on Ba and 11% on F. Under 40 cm⁻¹ the fit can be off by tens of cm⁻¹, and can hide a weak instability. A mode can be low because its atoms are heavy, so these shares needn't show which atom is held most loosely.", "A separate calculation of its harmonic spectrum, by frozen waves, found no imaginary mode at its own wavevectors."]}, "run_times": {"this_property": ["Drawing of randomly displaced supercells: 1 s on 4 vCPUs (Intel Xeon).", "r²SCAN+rVV10 single point, 102 runs: from 7 s (20 atoms, 4 k-points) to 20 s (30 atoms, 2×2×2 k-mesh) on 4 vCPUs (AMD EPYC), summing to 22 min.", "r²SCAN+rVV10 single point, 4 runs (30 atoms, 12 k-points): 6 to 12 s each on 16 vCPUs (AMD EPYC), summing to 36 s.", "r²SCAN DFPT permittivity and Born charges with their ground state (5 atoms, 72 k-points, further k-points of its own for the field's response): 17 s on 4 vCPUs (AMD EPYC).", "phono3py and FourPhonon, phonon Boltzmann transport with three-phonon scattering and randomly sampled four-phonon processes, after a fit of force constants to given forces (5 atoms, 2,890 three-phonon q-points): 2.6 min on 16 vCPUs (AMD EPYC).", "Together these used 2.3 vCPU-hours."]}}